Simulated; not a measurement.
{"step": "MoCl5* → MoCl4* + Cl*", "face": "β-Mo₂N(001)", "about": "Part of a network of reactions for the thermal atomic layer deposition of Mo2N on itself. The slab was cut from the crystal at rev-vdW-DF2's lattice (a = 4.244, c = 7.987 Å), and is 10.3 Å thick, with its lowest 67% of atoms held and Mo and N outermost. In rev-vdW-DF2 it had the lowest surface energy of 12 endings with the film's own formula, of 8 low-index faces that aren't polar, each in its smallest cell. In rev-vdW-DF2's tests of this slab with Cl, CO and an adatom, a finer k-mesh than the energies' moved an energy of adsorption by up to 0.03 eV (1.3%), a wider cell (where the site was the same) by 0.01 eV (0.4%), and more held layers by 0.01 eV (0.6%), where the percentages are of those energies' mean size. In rev-vdW-DF2 3.5% of the bulk crystal's phonon modes are imaginary, down to 125i cm⁻¹, so it may distort, though this slab didn't. By that functional's static energies this ending would take up more N wherever the film is stable, so a lone fragment here binds to a face that would probably be partly covered. Vibrations are taken on a rigid slab, so by the reduced mass the stretch of a bond to one of its N, other than H's, can be a quarter or more too low. The film is taken to be this form of the crystal, though it may grow in another, or be amorphous.", "method": "Plane-wave PAW DFT in our DFT code. rev-vdW-DF2 made the structures and vibrations, from starts that learned potentials proposed, and r²SCAN+rVV10, optB88-vdW and RPBE are single points on those structures. optB88-vdW is close kin to rev-vdW-DF2, so their agreement shows little, and RPBE has no dispersion, so it binds large fragments too weakly. A star marks what is adsorbed. Each fragment is alone in its cell on a clean face, where a film that grows is crowded and rough. Energies are electronic, with no zero-point energy unless they say so. The slab is Mo72N36, with its lowest 72 atoms held, in a cell of 1.08 nm² by 27.5 Å, with a dipole correction. Its k-mesh is 2×2 shifted for structures and 3×3 shifted for energies, which are extrapolated from a Gaussian smearing of 0.2 eV. Each energy had a search for lower electronic states. rev-vdW-DF2's also tested for a magnet, and the other methods have spin only where it found one. Wavenumbers are with the slab held still, so by the reduced mass the stretch of a bond to one of its atoms is too low, by up to about half where that atom is much the lighter. Reactants and products are each at their lowest found, and apart, from runs that aren't among those timed here. For a metal complex that any cycle doses, a whole silane, H2, O2, O3 and N2O, that is only among the forms in which it lands from the gas. Free molecules and solids were relaxed in rev-vdW-DF2 too, in cells and meshes of their own, and each method has one cutoff for them and the slab. Atoms count as bonded within 1.22 times the sum of their covalent radii plus 0.1 Å, and hollows of different stacking aren't told apart.", "search": "The learned potential PET-MAD began 18 scans and 40 guesses with the bonds half made, and refined the lowest, which it also tried at 24 other places. Another learned potential climbed from 32 copies of the lowest tops. DFT tried 3 of the lowest paths, and a lower one may exist. Moves between sites and conformers are taken to be faster than the step. One calculator jumped between all these structures, which is the likely cause of any warning on its trajectory's energy.", "known_errors": ["Against 15 barriers of small molecules on Ru, Rh, Ir and NiAl, derived from measurements (three are those of functionals that match molecular beams, one of them RPBE), the mean absolute error was 0.41 eV (46% of the mean size) in rev-vdW-DF2, 0.50 (55%) in r²SCAN+rVV10, 0.35 (39%) in optB88-vdW and 0.16 (18%) in RPBE. On average rev-vdW-DF2 put the 7 from the gas 0.56 eV (77%) too low, the 5 splittings on the surface 0.29 eV (31%) too low and the 3 recombinations 0.28 eV (22%) too high. In rev-vdW-DF2, 29 differences between them of over 0.2 eV (0.87 on average) were 58% off, and 86% had the right sign. So rev-vdW-DF2 missed our pass mark (0.2 eV and 25%, with differences under 50% off and 85% right in sign). RPBE met it. Trends between faces are barely tested. No measured case had a halogen, a precursor or a large ligand, or was on Mo or a silicide.", "In all 26 whole reactions that were checked against tabulated enthalpies (of metal halides, carbonyls and RuO₄), all four methods put the way from the gaseous precursor to the film too far uphill, by a mean 1.6 to 1.9 eV a molecule (47% to 57% of the mean size). Their spread doesn't show this error, and how it's shared among the steps is unknown.", "A random 162 steps were searched again on PET-MAD alone, about three times as hard and from another seed. In rev-vdW-DF2 its top was over 0.1 eV lower (about 14% of a typical barrier) in 24, and that much higher in 11. Only 10 of the lower ones were converged saddles that lead to the products, and those were at most 0.5 eV lower.", "As a test of the program alone, VASP made r²SCAN+rVV10 single points on the same structures for 1099 steps of smaller fragments without spin. Its barriers differed from our DFT code's by a mean 0.004 eV (0.6% of their mean size), and by at most 0.03."], "outcome": "The top is a saddle that was converged on DFT's forces, with a negative curvature along its mode. DFT relaxations from its two sides gave the structures before and after it. Those could stop at 0.05 eV/Å, so either may be a shelf and no true minimum.", "top_above_the_reactants_eV": {"rev-vdW-DF2": 0.33, "r²SCAN+rVV10": 0.34, "optB88-vdW": 0.3, "RPBE": 0.37, "range": "0.07 eV, 21% of their mean size (0.04 eV without RPBE)"}, "top_above_the_free_molecule_eV": {"rev-vdW-DF2": -6.41, "r²SCAN+rVV10": -7.2, "optB88-vdW": -6.43, "RPBE": -4.36, "range": "2.84 eV, 47% of their mean size (0.79 eV without RPBE)", "signs": "agree"}, "reaction_energy_eV": {"rev-vdW-DF2": -0.9, "r²SCAN+rVV10": -1.1, "optB88-vdW": -1.06, "RPBE": -0.75, "range": "0.35 eV, 37% of their mean size (0.20 eV without RPBE)", "signs": "agree"}, "rates": {"about": "By transition-state theory, at kT/h over the highest in free energy of the top and the two sides, with no tunnelling, diffusion or count of equivalent paths. Where two fragments meet, a constant is per site, and is to be multiplied by both coverages. The adsorbate's atoms vibrate harmonically on a rigid slab, with imaginary modes and those under 50 cm⁻¹ raised to that, which understates the entropy of what is loosely bound.", "°C": [200, 300, 400], "forward": {"rev-vdW-DF2_zero_point_change_to_the_top_eV": -0.02, "rev-vdW-DF2_prefactor_over_the_top_at_300_°C_per_s": "6.6e+12", "log10_rate_constant_per_s": {"rev-vdW-DF2": [9.5, 10.1, 10.5], "r²SCAN+rVV10": [9.4, 10.0, 10.4], "optB88-vdW": [9.8, 10.3, 10.7], "RPBE": [9.1, 9.8, 10.2], "range": [0.7, 0.5, 0.5], "range_without_RPBE": [0.4, 0.3, 0.3]}}, "backward": {"rev-vdW-DF2_zero_point_change_to_the_top_eV": 0.01, "rev-vdW-DF2_prefactor_over_the_top_at_300_°C_per_s": "1.5e+12", "log10_rate_constant_per_s": {"rev-vdW-DF2": [-0.9, 1.4, 3.0], "r²SCAN+rVV10": [-3.2, -0.5, 1.4], "optB88-vdW": [-2.4, 0.2, 1.9], "RPBE": [0.2, 2.3, 3.8], "range": [3.4, 2.8, 2.4], "range_without_RPBE": [2.3, 1.9, 1.6]}}, "from_the_gas": {"about": "Of an ideal gas that is trapped at every collision, and then either leaves or takes this step, on 15 sites a nm².", "collisions_per_site_and_s_at_10_Pa": [4900.0, 4400.0, 4100.0], "log10_chance_per_collision": {"rev-vdW-DF2": [0.0, 0.0, 0.0], "r²SCAN+rVV10": [0.0, 0.0, 0.0], "optB88-vdW": [0.0, 0.0, 0.0], "RPBE": [0.0, 0.0, 0.0], "range": [0.0, 0.0, 0.0], "range_without_RPBE": [0.0, 0.0, 0.0]}}}, "in_rev-vdW-DF2": {"apart": {"MoCl5*": "Mo to 4 Mo; Cl to 1 Mo (×4)", "MoCl4*": "Mo to 1 Mo; Cl to 1 Mo (×4)", "Cl*": "Cl to 2 Mo"}, "along_the_path": {"before": {"eV_against_the_top_on_the_structures_mesh": -0.32, "parting_Mo1–Cl3_Å": 2.43, "bonded": "Mo to 4 Mo; Cl to 1 Mo (×4)"}, "top": {"eV_against_the_top_on_the_structures_mesh": 0.0, "parting_Mo1–Cl3_Å": 2.9, "bonded": "Mo to 4 Mo; Cl to 1 Mo (×3); Cl to 2 Mo"}, "after": {"eV_against_the_top_on_the_structures_mesh": -0.56, "parting_Mo1–Cl3_Å": 4.25, "bonded": "Mo to 4 Mo; Cl to 1 Mo (×3); Cl to 3 Mo"}}, "at_the_top": {"bonds_to_the_slab_Å": {"Mo1–Mo(s)": [2.79, 2.91, 3.01, 3.18], "Cl2–Mo(s)": [2.42], "Cl3–Mo(s)": [2.47, 2.8], "Cl5–Mo(s)": [2.43], "Cl6–Mo(s)": [2.44]}, "own_bonds_Å": {"Mo1–Cl2": 2.44, "Mo1–Cl3": 2.9, "Mo1–Cl4": 2.35, "Mo1–Cl5": 2.46, "Mo1–Cl6": 2.41}, "bader_charge_e": -1.46, "bader_charges_e": {"Mo1": 1.17, "Cl2": -0.53, "Cl3": -0.56, "Cl4": -0.5, "Cl5": -0.53, "Cl6": -0.51}, "work_function_eV": {"clean": 4.15, "with_it": 5.4}, "d_band_centre_of_the_bonded_atoms_when_clean_eV": -0.31, "moment_of_the_cell_μB": 0.81, "largest_move_of_a_slab_atom_Å": 0.29, "wavenumbers_cm-1": "89i 61 62 95 107 111 134 146 149 162 219 243 246 251 275 289 297 343", "structure_Å": "Mo1 0.00 0.00 1.88; Cl2 1.79 -1.64 2.15; Cl3 -1.73 -2.33 1.86; Cl4 -0.30 -0.31 4.19; Cl5 -1.67 1.77 2.20; Cl6 1.62 1.75 2.22; Mo(s) 1.61 1.75 -0.23; Mo(s) -1.31 -1.18 -0.28; Mo(s) 1.65 -1.14 -0.22; Mo(s) -1.33 1.71 -0.20; Mo(s) -1.42 -4.14 -0.25"}}, "doubts": ["Some of these results are doubtful; see the notes after them."], "notes_on_the_results": {"doubts": ["MoCl5* has a moment in r²SCAN+rVV10 that differs from rev-vdW-DF2's by over 2 μB, so that energy may include the slab's own magnetism.", "MoCl4* has a moment in r²SCAN+rVV10 that differs from rev-vdW-DF2's by over 2 μB, so that energy may include the slab's own magnetism.", "The top has a moment in r²SCAN+rVV10 that differs from rev-vdW-DF2's by over 2 μB, so that energy may include the slab's own magnetism.", "On PET-MAD the molecule broke as it landed in 63 of 112 tries, so it probably also has a faster way to split than this one."]}, "run_times": ["a search for a fragment's poses with the learned potential PET-MAD (114 atoms): 1,841 s on 16 vCPUs (Intel Xeon).", "a search for a step's saddles with the learned potential PET-MAD (114 atoms): 727 s on 16 vCPUs (AMD EPYC).", "rev-vdW-DF2 search for a saddle and its ends in our DFT code, with the learned potential PET-MAD choosing the steps, 2 runs (114 atoms): 1,745 to 1,938 s each on 16 vCPUs (AMD EPYC, Intel Xeon).", "rev-vdW-DF2 relaxation of a slab in our DFT code (108 atoms): 56 s on 16 vCPUs (AMD EPYC).", "rev-vdW-DF2 single point on a slab in our DFT code, with a search for lower electronic states, 2 runs (108 atoms): 31 to 1,487 s each on 16 vCPUs (AMD EPYC, Intel Xeon).", "r²SCAN+rVV10 single point on a slab in our DFT code, with a search for lower electronic states (108 atoms): 227 s on 16 vCPUs (AMD EPYC).", "optB88-vdW single point on a slab in our DFT code, with a search for lower electronic states (108 atoms): 95 s on 16 vCPUs (Intel Xeon).", "RPBE single point on a slab in our DFT code, with a search for lower electronic states (108 atoms): 122 s on 16 vCPUs (Intel Xeon).", "searches for saddles and their ends with a learned potential, and not DFT (114 atoms): 38 s on one shared H100.", "rev-vdW-DF2 single point on a slab in our DFT code, with a search for lower electronic states (114 atoms): 961 s on 32 vCPUs (Intel Xeon).", "r²SCAN+rVV10 single point on a slab in our DFT code, with a search for lower electronic states (114 atoms): 600 s on 32 vCPUs (AMD EPYC).", "optB88-vdW single point on a slab in our DFT code, with a search for lower electronic states (114 atoms): 820 s on 32 vCPUs (Intel Xeon).", "RPBE single point on a slab in our DFT code, with a search for lower electronic states (114 atoms): 710 s on 32 vCPUs (Intel Xeon).", "rev-vdW-DF2 force constants of an adsorbate by finite differences in our DFT code (114 atoms): 1,981 s on 16 vCPUs (Intel Xeon)."]}